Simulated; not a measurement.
{"formula": "In15GaBi4", "space_group": "P4/mmm", "property": "electric field gradients and quadrupole couplings", "method": {"name": "r²SCAN+rVV10", "program": "dft", "known_error": "In our tests on 74 crystals, 83 quadrupole couplings of various elements lay typically 10% from the measured ones, and within 25% four times in five, though small ones can be far off."}, "notes": ["The gradients are for atoms at rest. Vzz is the tensor's principal value of largest size. A coupling is the size of eQVzz/h, for the isotope's tabulated quadrupole moment Q (Stone, IAEA, INDC(NDS)-0833, 2021, and for Bi arXiv:2503.19488). A site's number counts its element's sites in the structure's order. The gradients are calculated with harder PAW data than usual, which can change the gradients at elements other than Bi by about a tenth.", "Spin–orbit coupling is left out, which can move the gradients at and beside In and Bi. In our tests it moved some heavy elements' by next to nothing, and Bi's in Bi₂Se₃ by over half."], "caution": "Some of these results are doubtful; see the notes after them.", "values": {"sites": {"In1": {"Vzz_1e21_V_per_m2": -2.7, "asymmetry": 0.0, "isotope": "115In", "quadrupole_coupling_size_MHz": 50.4, "highest_NQR_line_MHz": 8.4}, "In2": {"Vzz_1e21_V_per_m2": -1.81, "asymmetry": 0.01, "isotope": "115In", "quadrupole_coupling_size_MHz": 33.8, "highest_NQR_line_MHz": 5.64}, "In3": {"Vzz_1e21_V_per_m2": -4.19, "asymmetry": 0.0, "isotope": "115In", "quadrupole_coupling_size_MHz": 78.1, "highest_NQR_line_MHz": 13.0}, "In4": {"Vzz_1e21_V_per_m2": -3.31, "asymmetry": 0.0, "isotope": "115In", "quadrupole_coupling_size_MHz": 61.9, "highest_NQR_line_MHz": 10.3}, "In5": {"Vzz_1e21_V_per_m2": -2.11, "asymmetry": 0.65, "isotope": "115In", "quadrupole_coupling_size_MHz": 39.4, "highest_NQR_line_MHz": 6.34}, "In6": {"Vzz_1e21_V_per_m2": -2.23, "asymmetry": 0.12, "isotope": "115In", "quadrupole_coupling_size_MHz": 41.5, "highest_NQR_line_MHz": 6.92}, "Ga": {"Vzz_1e21_V_per_m2": null}, "Bi1": {"Vzz_1e21_V_per_m2": -8.14, "asymmetry": 0.0, "Vzz_axis": "along c", "isotope": "209Bi", "quadrupole_coupling_size_MHz": 83.1, "highest_NQR_line_MHz": 13.8}, "Bi2": {"Vzz_1e21_V_per_m2": -10.4, "asymmetry": 0.0, "Vzz_axis": "along c", "isotope": "209Bi", "quadrupole_coupling_size_MHz": 106, "highest_NQR_line_MHz": 17.7}}}, "structure": {"cell": {"a": 4.999, "c": 21.533}, "sites": [["In", "1a", 0, 0, 0], ["In", "2e", 0, 0.5, 0.5], ["In", "2g", 0, 0, 0.1971], ["In", "2g", 0, 0, 0.3985], ["In", "4i", 0, 0.5, 0.0898], ["In", "4i", 0, 0.5, 0.2951], ["Ga", "1c", 0.5, 0.5, 0], ["Bi", "2h", 0.5, 0.5, 0.1875], ["Bi", "2h", 0.5, 0.5, 0.3957]], "relaxed_in": "r²SCAN+rVV10", "starting_structure": "a calculated one from the Alexandria database"}, "ground_state": {"method": "r²SCAN+rVV10", "program": "dft", "energy_above_hull_meV_per_atom": 57, "magnetic_order": "none"}, "notes_on_the_results": {"notes": ["In 10²¹ V/m², Vzz comes out as −0.14 (asymmetry 0.00) at Ga. That isn't given as a value, since it changes much with the k-points.", "At Bi1, a coarser mesh of k-points changes the gradient by 14%.", "By Löwdin's projections, Bi1's p orbital along the axis of Vzz holds 1.02 electrons, and the two across it 0.99 each on average; Bi2's p orbital along the axis of Vzz holds 1.04 electrons, and the two across it 1.00 each on average. These counts move charge from anions to cations, so they compare only between sites with like neighbours, and to about 0.03 electron. In our tests an imbalance of under 0.2 electron followed the gradient poorly.", "At In1, In2, In3, In4, In5 and In6, a coarser mesh of k-points may change the gradient by up to a quarter, or by 0.04 × 10²¹ V/m² where it is small."]}, "run_times": {"this_property": ["r²SCAN+rVV10 single point with electric field gradients, 2 runs (20 atoms, 800 eV cutoff): 1.7 min (196 k-points) and 2.7 min (324 k-points) on 16 vCPUs (Intel Xeon).", "r²SCAN+rVV10 single point (20 atoms, 392 k-points): 61 s on 16 vCPUs (Intel Xeon).", "Together these used 86 vCPU-minutes."]}}